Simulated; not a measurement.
{"formula": "V4WIr5", "space_group": "P4/mmm", "property": "plasma frequency and Fermi velocity", "method": {"name": "r²SCAN", "program": "The DFT code and BoltzTraP2 26.3.1", "known_error": "In our tests on 28 metals, its plasma frequencies missed the measured ones by 13% in the median and were mostly too high, most of all in the magnets Fe and FeSn, at 1.7 and 2.6 times the measured."}, "notes": ["BoltzTraP2 interpolated the bands from 2380 irreducible k-points. The sums over the Fermi surface are at 300 K, without spin–orbit coupling. The plasma frequency is Drude's, unscreened. All electrons are taken to have one mean free path λ, which isn't calculated. Correlations that make electrons heavier are left out.", "These are the figures of the magnetic order that is given, and can change much with that order."], "caution": "The crystal's structure or ground state is in some doubt; see the notes after the results.", "values": {"plasma_frequency_eV": 6.41, "rms_fermi_velocity_1e5_m_per_s": 5.18, "resistivity_times_mean_free_path_1e-16_ohm_m2": 6.8, "lowest_plasma_frequency_eV": 5.57, "highest_plasma_frequency_eV": 6.79, "resistivity_times_mean_free_path_along_best_axis_1e-16_ohm_m2": 5.76, "resistivity_times_mean_free_path_along_worst_axis_1e-16_ohm_m2": 10.7, "spin_polarisation_of_current_percent": 3}, "structure": {"cell": {"a": 2.752, "c": 18.408}, "sites": [["V", "2g", 0, 0, 0.2048], ["V", "2g", 0, 0, 0.4016], ["W", "1a", 0, 0, 0], ["Ir", "1d", 0.5, 0.5, 0.5], ["Ir", "2h", 0.5, 0.5, 0.1057], ["Ir", "2h", 0.5, 0.5, 0.3042]], "relaxed_in": "r²SCAN", "starting_structure": "a calculated one from the Alexandria database"}, "ground_state": {"method": "r²SCAN", "program": "dft", "energy_above_hull_meV_per_atom": 44, "magnetic_order": "ferromagnetic", "kind_of_order_is_decided_in_this_method": false}, "notes_on_the_results": {"notes": ["The plasma frequency is 6.79 eV in the ab plane and 5.57 along c, with a root mean square of 6.41.", "The resistivity times λ is 5.76 × 10⁻¹⁶ Ω m² in the ab plane and 10.7 along c, with a harmonic mean of 6.80.", "The mean plasma frequency is 4.60 eV for the majority spin and 4.47 eV for the minority spin, which add in squares. In these sums the two spins have 0.40 and 0.42 states per eV and atom, with root-mean-square velocities of 5.31 and 5.04 × 10⁵ m/s. With one relaxation time, the current's spin polarisation is 3%, in favour of the majority spin.", "The remaining notes are on the crystal's structure and ground state.", "The magnetic order is undecided, since the lowest states are too close to rank with confidence. DFT often gives a metal weak moments that the real one lacks, so this one's may not be real."]}, "run_times": {"this_property": ["r²SCAN single point with band energies, 14 runs (10 atoms, 676 k-points, spin-polarised): from 19 s (bands at 77 k-points) to 38 s (bands at 320 k-points) on 16 vCPUs (AMD EPYC), summing to 6.8 min.", "BoltzTraP2, band interpolation and Boltzmann transport, 5 runs (10 atoms): from 21 s (31 bands, 77 irreducible k-points) to 78 s (33 bands, 2,380 irreducible k-points) on 4 vCPUs (AMD EPYC), summing to 3.1 min.", "Together these used 2.0 vCPU-hours."]}}